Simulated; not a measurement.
{"title": "Dissociative adsorption, on bare Ta(110): N₂H₄ dissociates at a bond to H", "sort": "dissociative adsorption", "process": "Steps of this sort occur in chemical vapour and atomic layer deposition. These molecules and this surface are one of many combinations that were calculated for comparison, and need not be a working process.", "equation": "N₂H₄ → NHNH₂* + H*", "notation": "A star marks what is bound to the surface.", "surface": "bare Ta(110)", "molecules": ["N₂H₄, hydrazine"], "series": [{"series": "on several surfaces: N₂H₄ dissociates at a bond to H", "what_changes": "the surface", "here": "bare Ta(110)"}, {"series": "on bare Ta(110): HY dissociates at a bond to H", "what_changes": "the molecule HY", "here": "N₂H₄"}], "method": {"slab": "The slab was cut from the bulk crystal, with 4 atomic layers. The lowest 2 are held at the bulk's places. The cell has r²SCAN+rVV10's own lattice constants. For this record DFT relaxed all but the 32 held atoms of the slab's 64 (Ta₆₄), in a periodic cell of 11.41 by 11.41 Å at 109° (1.23 nm²) that is 22.5 Å high.", "dft": "Plane-wave PAW DFT in our DFT code, with a cutoff of 510 eV (around which the plane waves fade out), a 3×3 mesh of k-points shifted from Γ by 0.5 and 0.5 of a step, Gaussian smearing of 0.2 eV and a dipole correction. Each gas is one molecule in a box, at the same cutoff. Structures were converged on r²SCAN+rVV10's own forces, to 0.03 eV/Å unless a doubt says otherwise, by our optimiser, in which a learned potential only chooses the next point. Each energy is then a single point with a search for lower electronic states, magnetic ones included. The values in rev-vdW-DF2 and RPBE are such single points on r²SCAN+rVV10's structures, and not those methods' own minima or saddles. RPBE has no dispersion term, so can put a state that dispersion binds, as it does a large adsorbed molecule, far too high.", "search": "Paths were searched with the potential PET-MAD (PET-MAD-S 1.6, learned from r²SCAN without spin), with D3(BJ) added. From 3 choices of reacting atoms it relaxed 224 poses with the bonds half made, tried to climb from 32 of them to saddles, and drove the bonds from 20 other starts, and found 52 paths, repeats included. The choices were of these sorts: over one Ta atom; with the molecule's H brought to a Ta atom bonded to ten Ta, and its N to a Ta atom bonded to ten Ta. A second learned potential made 163 further searches for saddles and relaxed 200 poses of the adsorbed gas. The path that is given began as the second potential's proposal. 8 of the lowest paths were then tried in DFT. The record gives one that runs downhill from the gas if there is one, and otherwise the lowest, preferring those without side reactions. Each saddle has a negative curvature in DFT, and was followed down on both sides. A lower path, or another reaction altogether, may exist. Any barrier between the gas and the path's start wasn't searched for in DFT.", "zero_point_terms": "They are harmonic, from the vibrations of 8 atoms at and around the reacting bonds, with all the others held. Each is for r²SCAN+rVV10's own states, and needn't suit a method whose value is between others.", "warnings": "The optimiser's points go through the program's interface for dynamics, which can warn of a trajectory's energy whenever the search jumps to an unrelated structure. A real change of electronic state at a given structure shows against its single point, and is then listed as a doubt."}, "known_errors": ["This sort of step missed our check against measurements. Against 10 barriers from the gas to the dissociation of H₂, CH₄ and NH₃ on elemental metals, derived from experiments, r²SCAN+rVV10 was off by 0.34 eV on average (55% of their mean size), and too low in 9. Of 24 differences over 0.3 eV between those cases, r²SCAN+rVV10 had the right sign in 24, and was off by 0.26 eV (35%) on average. Most of the references are for a rigid face, where ours relaxes. That of H₂ on Ru is on the way in from the gas, where ours is a later saddle. No precursor was checked.", "In 97 random steps of this kind, searched with one potential, a second search with twice the tries found a path more than 0.1 eV lower, or one with no barrier, in 16, where barriers averaged 0.9 eV. Three slower ones hadn't ended, and neither search can find a mechanism that wasn't among its routes.", "On our structures, mostly of non-metals, VASP's single points repeated 133 of r²SCAN+rVV10's barriers to 0.008 eV on average (1% of their mean size), and 159 reaction energies to 0.012 eV (1%). A finer k-mesh moved such values by under 0.01 eV on average (under 1%), and by 0.17 eV at most.", "Energies are electronic ones, extrapolated to no smearing, with no zero-point, thermal or entropy terms and no spin–orbit coupling. They hold for this slab and coverage, and the slab's size wasn't varied for this case."], "reacting_bonds": {"site_and_mechanism": "with the molecule's H brought to a Ta atom bonded to ten Ta, and its N to a Ta atom bonded to ten Ta (as the search began, since a pair that it drew together doesn't meet on the path)", "bonds_to_break": ["H67–N65"], "pairs_that_the_search_drew_together": ["H67–Ta50", "N65–Ta62"]}, "outcome": "One saddle was found on the path.", "values": [{"quantity": "barrier", "definition": "The energy of the saddle less that of the path's start.", "eV": {"r²SCAN+rVV10": 0.25, "rev-vdW-DF2": 0.31, "RPBE": 0.46}, "agreement": "The slab's 2 methods with dispersion span 0.06 eV, or 24% of r²SCAN+rVV10's value.", "zero_point_term_to_add_eV": {"r²SCAN+rVV10": -0.17}}, {"quantity": "saddle's energy from the gas", "definition": "The energy of the saddle less that of the reactants apart. It's negative where the saddle lies below the gas's level.", "eV": {"r²SCAN+rVV10": -1.63, "rev-vdW-DF2": -1.32, "RPBE": -0.48}, "agreement": "The slab's 2 methods with dispersion agree on the sign, and span 0.31 eV, or 19% of r²SCAN+rVV10's value. RPBE, without dispersion, has the same sign as r²SCAN+rVV10.", "zero_point_term_to_add_eV": {"r²SCAN+rVV10": -0.1}}, {"quantity": "reverse barrier", "definition": "The energy of the saddle less that of the path's end.", "eV": {"r²SCAN+rVV10": 2.29, "rev-vdW-DF2": 2.11, "RPBE": 2.08}, "agreement": "The slab's 2 methods with dispersion span 0.18 eV, or 8% of r²SCAN+rVV10's value.", "zero_point_term_to_add_eV": {"r²SCAN+rVV10": -0.02}}, {"quantity": "adsorption energy", "definition": "The energy of the path's start less that of the reactants apart. It's negative where the gas binds, before it reacts. Only places near the reacting sites were searched.", "eV": {"r²SCAN+rVV10": -1.89, "rev-vdW-DF2": -1.64, "RPBE": -0.94}, "agreement": "The slab's 2 methods with dispersion agree on the sign, and span 0.25 eV, or 13% of r²SCAN+rVV10's value. RPBE, without dispersion, has the same sign as r²SCAN+rVV10.", "zero_point_term_to_add_eV": {"r²SCAN+rVV10": 0.07}}, {"quantity": "reaction energy", "definition": "The energy of the path's end less that of the reactants apart. It's negative where the step releases energy. The product is the minimum in which this path ends, and may not be the lowest.", "eV": {"r²SCAN+rVV10": -3.92, "rev-vdW-DF2": -3.43, "RPBE": -2.57}, "agreement": "The slab's 2 methods with dispersion agree on the sign, and span 0.49 eV, or 12% of r²SCAN+rVV10's value. RPBE, without dispersion, has the same sign as r²SCAN+rVV10.", "zero_point_term_to_add_eV": {"r²SCAN+rVV10": -0.08}}], "rate_constants": {"about": "log₁₀ of rates in s⁻¹ over one saddle at one site, by harmonic transition-state theory. Each takes its method's energies, and r²SCAN+rVV10's quantum vibrations of the atoms that the zero-point terms cover, with those under 50 cm⁻¹ raised to that. The spread is that of the methods with dispersion. It isn't the whole error, since tunnelling, other paths, anharmonic motion and the other atoms' entropy are left out. None is given where a barrier is too low for the theory, or from a molecule that the method binds by under 3kT. They haven't been checked against measurements, and aren't rates of growth or etching.", "tables": [{"of": "From the path's start over the saddle. The molecule can desorb instead, so this doesn't rank gases by how readily they react.", "rates": [{"celsius": 100, "log10_per_second": {"r²SCAN+rVV10": 11.0, "rev-vdW-DF2": 10.2, "RPBE": 8.2}, "spread_in_decades": 0.8}, {"celsius": 200, "log10_per_second": {"r²SCAN+rVV10": 11.2, "rev-vdW-DF2": 10.6, "RPBE": 9.1}, "spread_in_decades": 0.6}, {"celsius": 300, "log10_per_second": {"r²SCAN+rVV10": 11.4, "rev-vdW-DF2": 10.9, "RPBE": 9.7}, "spread_in_decades": 0.5}, {"celsius": 400, "log10_per_second": {"r²SCAN+rVV10": 11.6, "rev-vdW-DF2": 11.1, "RPBE": 10.1}, "spread_in_decades": 0.5}]}, {"of": "Backwards from the path's end over the saddle.", "rates": [{"celsius": 100, "log10_per_second": {"r²SCAN+rVV10": -17.6, "rev-vdW-DF2": -15.2, "RPBE": -14.9}, "spread_in_decades": 2.4}, {"celsius": 200, "log10_per_second": {"r²SCAN+rVV10": -11.0, "rev-vdW-DF2": -9.1, "RPBE": -8.9}, "spread_in_decades": 1.9}, {"celsius": 300, "log10_per_second": {"r²SCAN+rVV10": -6.8, "rev-vdW-DF2": -5.2, "RPBE": -5.0}, "spread_in_decades": 1.6}, {"celsius": 400, "log10_per_second": {"r²SCAN+rVV10": -3.8, "rev-vdW-DF2": -2.4, "RPBE": -2.2}, "spread_in_decades": 1.4}]}]}, "notes": ["A separate search over sites and conformers found no product of this equation alone that lies more than 0.05 eV below this path's."], "states": {"about": "All of these are r²SCAN+rVV10's, unless a key names another method. An atom's number is its place in the cell, and a bonded neighbour is any atom within about 1.3 times the sum of the covalent radii, which at a saddle can be a mere contact. Energies count from the surface before the step, with any arriving gas far away. An imaginary wavenumber is from DFT's curvature along a direction that the optimiser's model gave, so its size is a lower limit. Stiff vibrations are the harmonic ones above 1300 cm⁻¹, of the atoms around the reacting bonds alone. Where a molecule has no bound empty level, its LUMO is a state of its box. A d band's centre is taken from 10 eV below the Fermi level to 5 eV above. The dipole is the whole cell's, and is positive where its positive end is on top.", "in_order": [{"state": "the surface before the step", "is": "a minimum", "bonded_neighbours_Å": {"Ta50": "10 Ta at 2.78 to 3.30", "Ta62": "10 Ta at 2.78 to 3.29"}, "bader_charges_e": {"Ta50": -0.13, "Ta62": -0.13}, "work_function_eV": 4.98, "d_band_centres_from_the_fermi_level_eV": {"Ta50": 0.65, "Ta62": 0.65}, "dipole_e_Å": 0.04}, {"state": "the arriving gas", "is": "a molecule of N₂H₄", "lengths_Å": {"H67–N65": 1.02}, "stiff_vibrations_per_cm": [1305, 1338, 1673, 1686, 3441, 3453, 3547, 3556], "bonded_neighbours_Å": {"N65": "H68 1.01, H67 1.02, N66 1.43", "H67": "N65 1.02"}, "bader_charges_e": {"N65": -0.69, "H67": 0.33}, "homo_lumo_gap_eV": {"r²SCAN+rVV10": 5.77}}, {"state": "the path's start", "is": "a minimum", "energy_eV": -1.89, "lengths_Å": {"H67–N65": 1.02, "H67–Ta50": 3.43, "N65–Ta62": 2.34}, "stiff_vibrations_per_cm": [1361, 1582, 1586, 3355, 3362, 3446, 3453], "bonded_neighbours_Å": {"Ta50": "N66 2.34, 10 Ta at 2.78 to 3.38", "Ta62": "N65 2.34, 10 Ta at 2.78 to 3.37", "N65": "H67 1.02, H68 1.02, N66 1.46, Ta62 2.34", "H67": "N65 1.02"}, "bader_charges_e": {"Ta50": 0.16, "Ta62": 0.16, "N65": -0.81, "H67": 0.4, "sum over the atoms from the gas": -0.02}, "work_function_eV": 3.87, "dipole_e_Å": 0.79, "other_bonds_since_the_reactants": "Ta50–N66 formed"}, {"state": "the saddle", "is": "a saddle", "energy_eV": -1.63, "lengths_Å": {"H67–N65": 1.24, "H67–Ta50": 2.87, "N65–Ta62": 2.28}, "imaginary_wavenumber_per_cm": 1034, "stiff_vibrations_per_cm": [1312, 1573, 1622, 3339, 3406, 3470], "bonded_neighbours_Å": {"Ta50": "N66 2.30, 10 Ta at 2.74 to 3.49", "Ta62": "N65 2.28, 10 Ta at 2.77 to 3.39", "N65": "H68 1.02, H67 1.24, N66 1.47, Ta62 2.28, Ta61 2.57", "H67": "N65 1.24, Ta61 1.98"}, "bader_charges_e": {"Ta50": 0.17, "Ta62": 0.17, "N65": -0.85, "H67": 0.06, "sum over the atoms from the gas": -0.4}, "work_function_eV": 4.11, "dipole_e_Å": 0.63, "other_bonds_since_the_reactants": "Ta50–N66, Ta61–N65 and Ta61–H67 formed"}, {"state": "the path's end", "is": "a minimum", "energy_eV": -3.92, "lengths_Å": {"H67–N65": 2.94, "H67–Ta50": 3.86, "N65–Ta62": 2.2}, "stiff_vibrations_per_cm": [1343, 1591, 3340, 3433, 3437], "bonded_neighbours_Å": {"Ta50": "N66 2.27, 10 Ta at 2.78 to 3.45", "Ta62": "N65 2.20, 10 Ta at 2.81 to 3.32", "N65": "H68 1.02, N66 1.47, Ta62 2.20, Ta61 2.22", "H67": "Ta61 2.01, Ta49 2.05, Ta64 2.08"}, "bader_charges_e": {"Ta50": 0.18, "Ta62": 0.27, "N65": -0.98, "H67": -0.62, "sum over the atoms from the gas": -1.27}, "work_function_eV": 4.19, "dipole_e_Å": 0.57, "other_bonds_since_the_reactants": "Ta49–H67, Ta50–N66, Ta61–N65, Ta61–H67 and Ta64–H67 formed"}]}, "structures": {"about": "Positions in Å of the reacting groups and the atoms that hold them, with the vacuum along +z. The slab is periodic in its plane, so two bonded atoms may be printed a cell apart. The minima and saddles are r²SCAN+rVV10's.", "the path's start": "Ta49 3.81 5.39 12.89; Ta50 2.92 8.09 13.03; Ta61 0.98 5.32 12.83; Ta62 -0.06 8.06 13.03; Ta64 1.90 2.68 12.88; N65 0.74 7.80 15.21; N66 2.12 8.30 15.21; H67 0.79 6.80 15.40; H68 0.19 8.24 15.95; H69 2.67 7.85 15.95; H70 2.08 9.30 15.41", "the saddle": "Ta49 3.81 5.36 12.90; Ta50 2.99 8.15 12.98; Ta61 0.97 5.30 12.89; Ta62 -0.10 8.04 12.94; Ta64 1.90 2.68 12.90; N65 0.95 7.09 14.73; N66 2.08 7.95 15.08; H67 1.70 6.11 14.54; H68 0.38 6.89 15.55; H69 2.68 7.50 15.78; H70 1.71 8.82 15.44", "the path's end": "Ta49 3.85 5.30 12.88; Ta50 2.93 8.13 13.01; Ta61 0.88 5.36 12.95; Ta62 -0.07 8.11 12.94; Ta64 1.93 2.70 12.93; N65 0.83 6.90 14.55; N66 2.15 7.36 14.99; H67 2.34 4.44 13.98; H68 0.25 6.71 15.36; H69 2.66 6.61 15.47; H70 2.05 8.15 15.63"}, "run_times": ["search for the step's paths with the learned potential PET-MAD and D3(BJ) (70 atoms): 1,246 s on 16 vCPUs (AMD EPYC).", "first guesses at the step's saddles with the learned potential PET-MAD and D3(BJ) (70 atoms): 186 s on 16 vCPUs (AMD EPYC).", "searches for saddles and their ends with a learned potential, and not DFT, 3 runs (70 atoms): 14 to 199 s each on one shared H100.", "turning groups about their bonds, with no energies: 2 s on 4 vCPUs (AMD EPYC).", "relaxations with a learned potential, and not DFT, 2 runs (70 atoms): 26 to 64 s each on one shared H100.", "checks of the proposed structures with the learned potential PET-MAD and D3(BJ), 2 runs (70 atoms): 15 to 41 s each on 8 vCPUs (AMD EPYC, Intel Xeon).", "r²SCAN+rVV10 relaxation in our DFT code, with the learned potential PET-MAD choosing the steps, 9 runs (64 to 70 atoms): 238 to 636 s each on 16 vCPUs (AMD EPYC, Intel Xeon, Intel Xeon Platinum 8375C).", "r²SCAN+rVV10 single point in our DFT code, with a search for lower electronic states, 12 runs (64 to 70 atoms): 1,048 to 3,803 s each on 16 vCPUs (AMD EPYC, Intel Xeon).", "r²SCAN+rVV10 relaxation of a molecule in our DFT code, with the learned potential PET-MAD choosing the steps (6 atoms): 12 s on 8 vCPUs (AMD EPYC).", "r²SCAN+rVV10 single point of a molecule in our DFT code, with a search for lower electronic states (6 atoms): 12 s on 8 vCPUs (AMD EPYC).", "r²SCAN+rVV10 search for saddles and their ends in our DFT code, with the learned potential PET-MAD choosing the steps (70 atoms): 10,231 s on 16 vCPUs (Intel Xeon).", "search for the lowest product with the learned potential PET-MAD and D3(BJ) (70 atoms): 452 s on 16 vCPUs (AMD EPYC).", "rev-vdW-DF2 single point of a molecule in our DFT code, with a search for lower electronic states (6 atoms): 9 s on 8 vCPUs (AMD EPYC).", "RPBE single point of a molecule in our DFT code, with a search for lower electronic states (6 atoms): 5 s on 8 vCPUs (AMD EPYC).", "rev-vdW-DF2 single point in our DFT code, with a search for lower electronic states (64 atoms): 1,046 s on 16 vCPUs (Intel Xeon).", "RPBE single point in our DFT code, with a search for lower electronic states (64 atoms): 625 s on 16 vCPUs (Intel Xeon).", "rev-vdW-DF2 single points on 3 structures in our DFT code, with a search for lower electronic states (70 atoms): 1,563 s on 16 vCPUs (AMD EPYC).", "RPBE single points on 3 structures in our DFT code, with a search for lower electronic states (70 atoms): 1,728 s on 16 vCPUs (AMD EPYC).", "r²SCAN+rVV10 force constants by finite differences in our DFT code, 4 runs (64 to 70 atoms): 524 to 3,903 s each on 16 vCPUs (AMD EPYC, Intel Xeon, Intel Xeon 6975P-C).", "r²SCAN+rVV10 force constants by finite differences in our DFT code (6 atoms): 61 s on 8 vCPUs (AMD EPYC)."]}